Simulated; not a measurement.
{"formula": "Fe2Ti3P6O24Te", "space_group": "P1", "property": "electric field gradients and quadrupole couplings", "method": {"name": "r²SCAN+U (U = 2.5 eV on Fe and 1.4 eV on Ti)", "program": "dft", "known_error": "In our tests on 74 crystals, none a known magnet or with a U, 83 quadrupole couplings lay typically 10% from the measured ones, but small ones can be far off, and in four salts with nearly degenerate d orbitals Fe's Mössbauer splittings were mostly 1.6 to 3 times too large."}, "notes": ["The gradients are for atoms at rest. Vzz is the tensor's principal value of largest size. A coupling is the size of eQVzz/h, for the isotope's tabulated quadrupole moment Q (Stone, IAEA, INDC(NDS)-0833, 2021). A site's number counts its element's sites in the structure's order.", "Spin–orbit coupling is left out, which can move the gradients at and beside Te. In our tests it moved some heavy elements' by next to nothing, and Bi's in Bi₂Se₃ by over half.", "The gradients are those of the magnetic state, whose order, uneven filling of the orbitals or slight distortion can give a site a gradient or an asymmetry that the structure's symmetry forbids. Where it makes a site's atoms differ, the largest is given. An NQR line leaves out the hyperfine field of that order, which would split it.", "The remaining notes are on the crystal's structure and ground state.", "In our tests on oxides, the gap in r²SCAN with a U missed measured ones by 0.5 eV on average, and was about as often too wide as too narrow.", "r²SCAN+U can choose the wrong magnetic order, or give one to a crystal that really has none.", "With a U, an order of the d orbitals can distort a crystal far more than it really does."], "caution": "Some of these results are doubtful; see the notes after them.", "structure": {"cell": {"a": 8.452, "b": 8.508, "c": 8.532, "alpha": 61.63, "beta": 61.89, "gamma": 61.89}, "sites": [["Fe", "1a", 0, 0, 0], ["Fe", "1a", 0.4969, 0.504, 0.4969], ["Ti", "1a", 0.1396, 0.1406, 0.1373], ["Ti", "1a", 0.3479, 0.3474, 0.352], ["Ti", "1a", 0.6446, 0.6477, 0.6439], ["P", "1a", 0.0628, 0.447, 0.7421], ["P", "1a", 0.2418, 0.9478, 0.5429], ["P", "1a", 0.4429, 0.7433, 0.0639], ["P", "1a", 0.5413, 0.2457, 0.9499], ["P", "1a", 0.7423, 0.0595, 0.4414], ["P", "1a", 0.944, 0.5374, 0.249], ["O", "1a", 0.0564, 0.2587, 0.9021], ["O", "1a", 0.0647, 0.589, 0.8041], ["O", "1a", 0.0762, 0.9395, 0.7392], ["O", "1a", 0.1083, 0.4882, 0.3125], ["O", "1a", 0.1797, 0.9816, 0.3877], ["O", "1a", 0.2512, 0.9019, 0.0561], ["O", "1a", 0.257, 0.414, 0.5858], ["O", "1a", 0.2996, 0.113, 0.5018], ["O", "1a", 0.389, 0.1823, 0.9754], ["O", "1a", 0.3995, 0.7586, 0.5717], ["O", "1a", 0.4051, 0.5824, 0.2523], ["O", "1a", 0.4888, 0.3024, 0.1189], ["O", "1a", 0.5258, 0.6789, 0.8962], ["O", "1a", 0.5696, 0.4063, 0.7636], ["O", "1a", 0.5763, 0.8057, 0.0788], ["O", "1a", 0.5832, 0.2515, 0.4123], ["O", "1a", 0.6732, 0.8975, 0.5033], ["O", "1a", 0.7383, 0.0819, 0.9451], ["O", "1a", 0.7527, 0.5642, 0.4057], ["O", "1a", 0.8055, 0.0513, 0.5868], ["O", "1a", 0.9001, 0.5208, 0.6709], ["O", "1a", 0.9012, 0.0623, 0.2516], ["O", "1a", 0.9415, 0.7334, 0.0847], ["O", "1a", 0.9756, 0.3871, 0.1818], ["Te", "1a", 0.8466, 0.8423, 0.8527]], "relaxed_in": "r²SCAN+U (U = 2.5 eV on Fe and 1.4 eV on Ti)", "starting_structure": "a calculated one from the Materials Project"}, "values": {"sites": {"Fe1": {"Vzz_1e21_V_per_m2": 20.8, "asymmetry": 0.17}, "Fe2": {"Vzz_1e21_V_per_m2": 17.1, "asymmetry": 0.07}, "Ti1": {"Vzz_1e21_V_per_m2": -7.7, "asymmetry": 0.2, "Vzz_axis": "at 64° to its shortest bond (to O)", "isotope": "49Ti", "quadrupole_coupling_size_MHz": 46.0, "highest_NQR_line_MHz": 9.81}, "Ti2": {"Vzz_1e21_V_per_m2": 1.23, "asymmetry": 0.43, "Vzz_axis": "towards a neighbouring O", "isotope": "49Ti", "quadrupole_coupling_size_MHz": 7.33, "highest_NQR_line_MHz": 1.54}, "Ti3": {"Vzz_1e21_V_per_m2": -8.58, "asymmetry": 0.68, "Vzz_axis": "at 62° to its shortest bond (to O)", "isotope": "49Ti", "quadrupole_coupling_size_MHz": 51.3, "highest_NQR_line_MHz": 10.4}, "P1": {"Vzz_1e21_V_per_m2": 1.35, "asymmetry": 0.64}, "P2": {"Vzz_1e21_V_per_m2": 2.91, "asymmetry": 0.77}, "P3": {"Vzz_1e21_V_per_m2": 1.49, "asymmetry": 0.73}, "P4": {"Vzz_1e21_V_per_m2": -2.45, "asymmetry": 0.99}, "P5": {"Vzz_1e21_V_per_m2": 1.08, "asymmetry": 0.22}, "P6": {"Vzz_1e21_V_per_m2": 2.43, "asymmetry": 0.8}, "O1": {"Vzz_1e21_V_per_m2": 9.52, "asymmetry": 0.49, "isotope": "17O", "quadrupole_coupling_size_MHz": 5.89, "highest_NQR_line_MHz": 1.7}, "O2": {"Vzz_1e21_V_per_m2": 9.83, "asymmetry": 0.42, "isotope": "17O", "quadrupole_coupling_size_MHz": 6.08, "highest_NQR_line_MHz": 1.77}, "O3": {"Vzz_1e21_V_per_m2": 11.6, "asymmetry": 0.98, "isotope": "17O", "quadrupole_coupling_size_MHz": 7.19, "highest_NQR_line_MHz": 1.91}, "O4": {"Vzz_1e21_V_per_m2": 9.81, "asymmetry": 0.01, "isotope": "17O", "quadrupole_coupling_size_MHz": 6.07, "highest_NQR_line_MHz": 1.82}, "O5": {"Vzz_1e21_V_per_m2": 9.5, "asymmetry": 0.08, "isotope": "17O", "quadrupole_coupling_size_MHz": 5.88, "highest_NQR_line_MHz": 1.76}, "O6": {"Vzz_1e21_V_per_m2": 9.58, "asymmetry": 0.55, "isotope": "17O", "quadrupole_coupling_size_MHz": 5.93, "highest_NQR_line_MHz": 1.69}, "O7": {"Vzz_1e21_V_per_m2": 9.0, "asymmetry": 0.76, "isotope": "17O", "quadrupole_coupling_size_MHz": 5.57, "highest_NQR_line_MHz": 1.53}, "O8": {"Vzz_1e21_V_per_m2": 9.73, "asymmetry": 0.05, "isotope": "17O", "quadrupole_coupling_size_MHz": 6.02, "highest_NQR_line_MHz": 1.81}, "O9": {"Vzz_1e21_V_per_m2": 9.39, "asymmetry": 0.12, "isotope": "17O", "quadrupole_coupling_size_MHz": 5.81, "highest_NQR_line_MHz": 1.74}, "O10": {"Vzz_1e21_V_per_m2": 9.58, "asymmetry": 0.53, "isotope": "17O", "quadrupole_coupling_size_MHz": 5.93, "highest_NQR_line_MHz": 1.69}, "O11": {"Vzz_1e21_V_per_m2": 9.04, "asymmetry": 0.62, "isotope": "17O", "quadrupole_coupling_size_MHz": 5.6, "highest_NQR_line_MHz": 1.58}, "O12": {"Vzz_1e21_V_per_m2": 9.85, "asymmetry": 0.02, "isotope": "17O", "quadrupole_coupling_size_MHz": 6.09, "highest_NQR_line_MHz": 1.83}, "O13": {"Vzz_1e21_V_per_m2": 9.56, "asymmetry": 0.11, "isotope": "17O", "quadrupole_coupling_size_MHz": 5.92, "highest_NQR_line_MHz": 1.77}, "O14": {"Vzz_1e21_V_per_m2": 9.5, "asymmetry": 0.5, "isotope": "17O", "quadrupole_coupling_size_MHz": 5.88, "highest_NQR_line_MHz": 1.69}, "O15": {"Vzz_1e21_V_per_m2": 8.76, "asymmetry": 0.42, "isotope": "17O", "quadrupole_coupling_size_MHz": 5.42, "highest_NQR_line_MHz": 1.57}, "O16": {"Vzz_1e21_V_per_m2": 9.04, "asymmetry": 0.66, "isotope": "17O", "quadrupole_coupling_size_MHz": 5.6, "highest_NQR_line_MHz": 1.56}, "O17": {"Vzz_1e21_V_per_m2": 9.46, "asymmetry": 0.01, "isotope": "17O", "quadrupole_coupling_size_MHz": 5.86, "highest_NQR_line_MHz": 1.76}, "O18": {"Vzz_1e21_V_per_m2": -11.2, "asymmetry": 0.94, "isotope": "17O", "quadrupole_coupling_size_MHz": 6.9, "highest_NQR_line_MHz": 1.84}, "O19": {"Vzz_1e21_V_per_m2": 9.7, "asymmetry": 0.53, "isotope": "17O", "quadrupole_coupling_size_MHz": 6.0, "highest_NQR_line_MHz": 1.72}, "O20": {"Vzz_1e21_V_per_m2": 9.84, "asymmetry": 0.34, "isotope": "17O", "quadrupole_coupling_size_MHz": 6.09, "highest_NQR_line_MHz": 1.79}, "O21": {"Vzz_1e21_V_per_m2": 9.5, "asymmetry": 0.05, "isotope": "17O", "quadrupole_coupling_size_MHz": 5.88, "highest_NQR_line_MHz": 1.76}, "O22": {"Vzz_1e21_V_per_m2": 9.5, "asymmetry": 0.5, "isotope": "17O", "quadrupole_coupling_size_MHz": 5.88, "highest_NQR_line_MHz": 1.69}, "O23": {"Vzz_1e21_V_per_m2": 11.2, "asymmetry": 0.99, "isotope": "17O", "quadrupole_coupling_size_MHz": 6.94, "highest_NQR_line_MHz": 1.84}, "O24": {"Vzz_1e21_V_per_m2": 9.31, "asymmetry": 0.09, "isotope": "17O", "quadrupole_coupling_size_MHz": 5.76, "highest_NQR_line_MHz": 1.73}, "Te": {"Vzz_1e21_V_per_m2": -8.42, "asymmetry": 0.21}}}, "ground_state": {"method": "r²SCAN+U", "program": "dft", "energy_above_hull_meV_per_atom": 89, "magnetic_order": "ferrimagnetic", "kind_of_order_is_decided_in_this_method": false}, "notes_on_the_results": {"notes": ["Where the asymmetry is near 1, Vzz's sign and axis say little.", "The remaining notes are on the crystal's structure and ground state.", "The crystal's relaxation moved far from the starting structure.", "The crystal's relaxation began in space group R3 with 36 atoms in the primitive cell, and didn't keep that symmetry.", "The magnetic order is undecided, since the lowest states are too close to rank with confidence.", "The electrons with a U may settle in several states, and this is the lowest that a search found in this cell."]}, "run_times": {"this_property": ["r²SCAN+U single point with electric field gradients (36 atoms, 144 k-points, spin-polarised): 5.4 min on 16 vCPUs (AMD EPYC)."]}}